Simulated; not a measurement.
{"formula": "SrGa2I8", "space_group": "C2/m", "property": "spin–orbit splittings at the band edges", "method": {"name": "r²SCAN with spin–orbit coupling", "program": "dft", "known_error": "In our tests on 11 semiconductors with no atom heavier than tellurium, r²SCAN's split-off energies were typically 5% under the measured ones (in Carrier and Wei, arXiv:cond-mat/0403409), while its gaps are usually too narrow, and its spin splittings have had only one test against measurement (Sakano et al., arXiv:1205.3005)."}, "notes": ["The bands, and so the gap, were made self-consistent with spin–orbit coupling, with no atom moved.", "The crystal has an inversion, which with time reversal keeps every level twofold, so no band's spins are split.", "Coordinates of k are in the reciprocal axes of the conventional cell.", "The remaining notes are on the crystal's structure and ground state.", "The gap of a halide in r²SCAN+rVV10 is typically 25 to 35% too narrow, by our tests.", "With spin–orbit coupling a gap in r²SCAN+rVV10 is usually too narrow, so it needn't be nearer the real one than the gap without."], "caution": "The crystal's structure or ground state is in some doubt; see the notes after the results.", "values": {"r²SCAN_gap_without_the_coupling_eV": 2.63, "r²SCAN_gap_with_the_coupling_eV": 2.38, "valence_top_at": "Γ", "conduction_bottom_at": "zone-boundary point k = (0, 0, 0.5)", "valence_spin_splitting_meV": 0, "valence_spin_splitting_coefficient_α_eV_Å": 0, "conduction_spin_splitting_meV": 0, "conduction_spin_splitting_coefficient_α_eV_Å": 0}, "structure": {"cell": {"a": 14.145, "b": 9.917, "c": 7.195, "beta": 99.68}, "sites": [["Sr", "2a", 0, 0, 0], ["Ga", "4i", 0.2009, 0, 0.6623], ["I", "4i", 0.198, 0, 0.3026], ["I", "4i", 0.3761, 0, 0.8089], ["I", "8j", 0.1093, 0.2086, 0.7539]], "relaxed_in": "r²SCAN+rVV10", "starting_structure": "a calculated one from the Open Quantum Materials Database"}, "ground_state": {"method": "r²SCAN+rVV10", "program": "dft", "energy_above_hull_meV_per_atom": 24, "magnetic_order": "none"}, "notes_on_the_results": {"notes": ["Without the coupling, neither edge is a threefold level that lies clear of the other bands, so no split-off energy is given.", "The remaining notes are on the crystal's structure and ground state.", "The crystal lies 24 meV per atom above another structure of this formula, one built by analogy with a form of SrAl₂Cl₈, in space group P2/c."]}, "run_times": {"this_property": ["r²SCAN single point, 2 runs (11 atoms): 25 s (24 k-points) and 64 s (90 k-points) on 4 vCPUs (Intel Xeon).", "r²SCAN single point with band energies, 2 runs (11 atoms, 24 k-points): 11 s (bands at 70 k-points) and 14 s (bands at 41 k-points) on 16 vCPUs.", "r²SCAN single point with band energies, 2 runs (11 atoms, 24 k-points, bands at 17 k-points): 27 to 30 s each on 4 vCPUs (Intel Xeon).", "r²SCAN+SOC single point with band energies (11 atoms, 24 k-points, with a search for the band edges over many further k-points): 26 s on 16 vCPUs (Intel Xeon).", "Together these used 23 vCPU-minutes."]}}